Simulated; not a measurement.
{"formula": "AgZn3InS5", "space_group": "P1", "property": "point defect", "of": {"defect": "F on S's site", "site": ["S", "1a", 0.3932, 0.0177, 0.9891]}, "method": {"name": "r²SCAN supercell at one k-point, searched from several starting structures in PBEsol, corrected for its size, and set against HSE06's band edges", "program": "VASP 6.6.1, with our DFT code for the band edges and the permittivity, and pydefect 0.10.1 for the correction", "known_error": "Twenty donors' levels were 0.15 eV from measured ones on average, but the seven deeper than 0.1 eV were 0.4 off and the worst 1.4; formation energies were 0.5 eV off for Schottky and Frenkel pairs, nearly all in halides, and a like calculation of neutral oxygen vacancies was 0.8 eV off."}, "notes": ["F₂ is taken as no richer than at 1000 K and 1 bar, and all else is at 0 K.", "The remaining notes are on the crystal's structure and ground state.", "r²SCAN puts Cu's and Ag's filled d levels too high, so such a compound's gap is typically 0.6 to 1.1 eV too narrow, and can close."], "caution": "Some of these results are doubtful; see the notes after them.", "structure": {"cell": {"a": 6.433, "b": 6.788, "c": 10.397, "alpha": 70.84, "beta": 89.95, "gamma": 89.91}, "sites": [["Ag", "1a", 0, 0, 0], ["Ag", "1a", 0.498, 0.5224, 0.6046], ["Zn", "1a", 0.0013, 0.1942, 0.5921], ["Zn", "1a", 0.4951, 0.9396, 0.7926], ["Zn", "1a", 0.4966, 0.3366, 0.0077], ["Zn", "1a", 0.496, 0.1272, 0.4069], ["Zn", "1a", 0.9893, 0.3921, 0.2111], ["Zn", "1a", 0.9945, 0.8012, 0.4052], ["In", "1a", 0.4966, 0.7371, 0.1987], ["In", "1a", 0.9962, 0.603, 0.803], ["S", "1a", 0.3585, 0.8151, 0.3969], ["S", "1a", 0.3602, 0.1768, 0.5982], ["S", "1a", 0.3605, 0.3867, 0.2072], ["S", "1a", 0.3802, 0.6019, 0.8181], ["S", "1a", 0.3932, 0.0177, 0.9891], ["S", "1a", 0.8579, 0.9498, 0.785], ["S", "1a", 0.8591, 0.3456, 0.0143], ["S", "1a", 0.8622, 0.1266, 0.4004], ["S", "1a", 0.8807, 0.7168, 0.2165], ["S", "1a", 0.8926, 0.5239, 0.596]], "relaxed_in": "r²SCAN", "starting_structure": "a calculated one from the Materials Project"}, "values": {"host_band_gap_eV": 2.41, "stable_charges": [1, -1], "further_charges_may_be_stable": true, "transition_levels": [{"charges": "+1/-1", "above_valence_band_eV": 1.69, "below_conduction_band_eV": 0.72}], "formation_energy_with_fermi_level_at_valence_band_top_eV": {"+1": 0.04, "-1": 3.42}, "formation_energy_with_fermi_level_in_mid_gap_eV": 1.25, "growth_for_these_energies": {"favours_the_defect": "most", "chemical_potentials_from_elements_at_0_K_eV": {"F": -3.43, "S": -0.69}, "in_equilibrium_with": ["the phases into which the crystal would decompose, in its place", "elemental Ag", "solid AgInS₂ from the Materials Project", "solid InF₃ from the Materials Project", "solid AgIn₅S₈ from the Materials Project"]}}, "ground_state": {"method": "r²SCAN", "program": "our DFT code", "energy_above_hull_meV_per_atom": 15, "magnetic_order": "none"}, "notes_on_the_results": {"notes": ["Charges from +1 to −1 were calculated, in a supercell of 80 atoms whose images lie 12.2 Å apart. There, at one mean-value k-point, away from Γ, VASP relaxed 13 defect structures with PBEsol, and then, with r²SCAN, the best at each charge that the defect held. A relaxation stops, often at its first step in the second functional, once it is predicted to gain under 4 meV more in the first or 8 meV in the second, and that gain is counted. One that runs out of steps may have up to 50 meV left. The size correction (after Kumagai and Oba) uses a static permittivity of 8.7 to 9.1 by axis. Of three sites it is on the one that is lowest at a charge of +1, by 0.04 and 0.40 eV in PBEsol. Its other charges were started only there, and on another site its levels may differ. Of the ten sites that S has, only three were calculated.", "Aligned by the mean electrostatic potential, HSE06's valence-band top lies 0.48 eV below r²SCAN's, and its conduction-band bottom 0.19 eV above r²SCAN's, whose gap is 1.74 eV with the supercell's settings. Unless it is said below, a deep level stays put while those edges move, so its depth changes by that edge's shift.", "The level (+1/−1) takes more than one electron at once, but there the charge 0 lies 0.09 eV higher with its electron self-trapped (and its self-interaction taken out), so near that a negative U isn't shown.", "At a charge of +1, it has 1 Zn at 2.05 Å and 1 In at 2.13 Å, where S had 2 Zn at 2.33 to 2.36 Å, 1 In at 2.47 Å and 1 Ag at 2.53 Å (of which 1 Ag is now 3.20 Å away and 1 Zn is now 3.46 Å away), and lies 0.7 Å off the site. At a charge of −1, it has 2 Zn at 2.00 to 2.03 Å, where S had 2 Zn at 2.33 to 2.36 Å, 1 In at 2.47 Å and 1 Ag at 2.53 Å (of which 1 Ag is now 2.92 Å away and 1 In is now 2.81 Å away), and lies 1.0 Å off the site, and one In atom has moved 0.7 Å towards the defect's site.", "These energies put the crystal 15 meV per atom above its competing phases of other formulas, which is within the functional's error, so it is taken as level with them, which narrows the chemical potentials' range or fixes them.", "The following capture's numbers are only for information, and aren't settled, since one of its two states is never stable. At a charge of 0 the defect can capture a hole from the valence-band top, which frees 1.78 eV. The atoms then move, by 6.7 amu^½ Å in mass-weighted distance, and give 0.77 eV to phonons, so the emission peaks at 1.01 eV. Of that relaxation, 0.09 eV is the correction for the cell's size, mostly for the ions' polarisation beyond it. The motion and its forces are only those within the cell. By the forces that set off that motion, the phonons' mean energy is 25 meV, and so the Huang–Rhys factor is 30. That makes the band 0.33 eV wide at half its height in the cold, and 0.49 eV at 300 K. The two states' parabolas cross 0.33 eV up, which is the classical barrier to capture without light. Any error in HSE06's gap passes into these energies. This capture is at the level (+1/0), 1.78 eV above the valence-band top and 0.63 eV below the conduction-band bottom. That isn't among the levels above, since the state at a charge of 0 misses being stable by 0.09 eV where it comes nearest. In that state the electron traps itself. 40% of its orbital is on one In, with 29% in all on three S and 7% on one F nearby. The In's bond to F, of 2.13 Å, lengthens by 0.19 Å, and its 3 bonds to S, of 2.42 to 2.49 Å, lengthen by between 0.13 and 0.17 Å. The In moves 0.30 Å relative to those neighbours.", "With the Fermi level at the valence-band top, the formation energy is 1.82 eV at a charge of 0. By these runs that charge is never stable.", "Only the nearest neighbours are listed, so longer bonds may be left out. HSE06 often makes so wide a gap too narrow, by a few tenths of an eV or, in the widest, by over 2 eV, so levels may lie further from one edge or both than is given, and one just inside the true gap may be missed. The edges' error also passes into the formation energies of charged states, and of those with a shallow or localised carrier."]}, "run_times": {"this_property": ["Our DFT code, r²SCAN single point (20 atoms, 24 k-points): 15 s on 4 vCPUs (AMD EPYC).", "Our DFT code, HSE06 single point (20 atoms, 24 k-points): 79 s on 32 vCPUs (AMD EPYC).", "Our DFT code, r²SCAN single point with band energies (20 atoms, 54 k-points, bands at 4 k-points): 31 s on 4 vCPUs (AMD EPYC).", "Our DFT code, r²SCAN DFPT Γ-point phonons, permittivity and Born charges with their ground state (20 atoms, 36 k-points, further k-points of its own for the field's response): 11 s on one H100 GPU.", "pydefect, finite-size charge corrections, 15 runs: 2 to 3 s each on 4 vCPUs, summing to 31 s.", "Its runs, timed or not, include those on the perfect crystal, and any on an element, but not those behind its hull of competing phases."]}}